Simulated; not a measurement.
{"formula": "Sr2TaVO6", "space_group": "I4/m", "property": "magnetic ground state among collinear orders", "method": {"name": "r²SCAN+U (U = 1 eV on V)", "program": "dft", "known_error": "On oxides and halides with a U in our tests, it told rightly whether a magnet has a net moment or is an antiferromagnet in 158 of 184, missed measured ordered moments by 0.3 μB on average, and gave an order to 10 of 11 that really have none. Its competing phases and elements may have used one too. Put on one zero, their energies agreed within 0.13 meV per atom in nine of ten, but about one magnetic run in fifty ended in another state."}, "notes": ["The moments are spins alone, and a site's is that within a sphere whose radius is about 0.4 of its atom's shortest bond.", "The values with spin–orbit coupling rest on a further run, with no atom moved and the spins started along c. All the others leave it out.", "In our tests on oxides, the gap in r²SCAN with a U missed measured ones by 0.5 eV on average, and was about as often too wide as too narrow.", "With a U, an order of the d orbitals can distort a crystal far more than it really does."], "caution": "Some of these results are doubtful; see the notes after them.", "values": {"magnetic_order": "antiferromagnetic", "kind_of_order_is_decided_in_this_method": true, "net_moment_μB_per_formula_unit": 0.0, "site_moments_μB": {"V": [1.47, -1.47]}, "with_spin_orbit": {"sizes_of_spin_moments_μB": {"V": 1.47}}, "without_it_on_the_same_k_points": {"sizes_of_spin_moments_μB": {"V": 1.47}}, "list_of_orders": [{"order": "the ground state's order (spins opposed in 3/5 of the V–V pairs at 5.60 Å and all at 5.65 Å)", "energy_meV_per_magnetic_atom": -14.8}, {"order": "spins opposed in 3/5 of the V–V pairs at 5.60 Å and half at 5.65 Å", "energy_meV_per_magnetic_atom": -13.9}, {"order": "spins opposed in 7/10 of the V–V pairs at 5.60 Å and half at 5.65 Å", "energy_meV_per_magnetic_atom": -13.5}, {"order": "spins opposed in 3/5 of the V–V pairs at 5.60 Å and none at 5.65 Å", "energy_meV_per_magnetic_atom": -13.3}, {"order": "parallel spins", "energy_meV_per_magnetic_atom": 0}]}, "structure": {"cell": {"a": 5.548, "c": 8.092}, "sites": [["Sr", "4d", 0, 0.5, 0.25], ["Ta", "2a", 0, 0, 0], ["V", "2b", 0, 0, 0.5], ["O", "4e", 0, 0, 0.2447], ["O", "8h", 0.2141, 0.286, 0]], "relaxed_in": "r²SCAN+U (U = 1 eV on V)", "starting_structure": "a calculated one from the Open Quantum Materials Database"}, "ground_state": {"method": "r²SCAN+U", "program": "dft", "energy_above_hull_meV_per_atom": 0}, "notes_on_the_results": {"notes": ["By their coarse meshes of k-points, the list's energies can be several meV off.", "The crystal's relaxation began in space group C2/m with 10 atoms in the primitive cell, and ended within 0.03 Å of the higher symmetry of space group I4/m.", "Spins are parallel out to 5.55 Å, and opposed in all of the V–V pairs at 5.64 Å and in none at 7.85 Å. The spins form alternating (001) layers, 4.0 Å apart.", "This is the lowest state found from ten collinear starts. The list's distances and energies, per V, are from rougher runs with fewer k-points, on the structure to which parallel spins first relaxed. With the two compared states relaxed and with the full k-points, this state lies 32 meV per V below parallel spins. The list leaves out further states, from −13.1 up.", "This order ends lower than in the list, after a relaxation that strains the crystal by up to 1.8% and shifts atoms by up to 0.21 Å.", "Parallel spins gain 8.7 meV per V by a distortion that changes the crystal's symmetry, to which an opposed order led, and the comparison allows for that.", "The electrons with a U may settle in several states, and this is the lowest that a search found in this cell. The orbitals with a U have less symmetry than the starting structure, and the atoms were free to follow."]}}